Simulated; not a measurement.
{"material": "Mo₀.₇₅W₀.₂₅Te₂ on MoTeSe", "family": "stacked monolayers of transition-metal dichalcogenides", "design": {"first": "MoTeSe", "second": "Mo0.75W0.25Te2"}, "what": "The band offsets of one monolayer on another. The barrier for an electron is the second sheet's conduction edge less the first's, and for a hole the first's valence edge less the second's. Where a sheet's two faces are of different elements, the one named last faces the other sheet. A polar sheet's free structure may be given either way up. No sheet's stability was tested. Structures are Cartesian, in Å.", "method": "Each free sheet is relaxed in r²SCAN+rVV10 within its structure type, after a rough relaxation in PBEsol. Its band edges against the vacuum are HSE06's, with r²SCAN's shift by spin–orbit coupling. A slightly strained common cell, relaxed in r²SCAN+rVV10, adds the dipole that joining makes. It stands for a twisted or incommensurate stack, on which the spacing and binding depend. The sheets' mixing of states and screening of each other are left out, as are excitons, and an alloy is one ordered cell. All is in VASP, without spin polarisation.", "check_against_measurements": {"summary": "Five measured barriers for electrons, all between dichalcogenides of Mo, W or Pt, were missed by 0.07 eV on average, and the difference between two that share a sheet by 0.13 eV, against 0.29 for predicting no change. Three are differences of excitons' energies that neglect their binding, so are probably too small (Baranowski 2017, Catanzaro 2023, Zhao 2024), one is converted from a valence offset (Li 2021, with Goryca 2019's gaps), and the only one from tunnelling spectra was missed by 0.26 eV (Zhang 2025). No polar sheet, no sheet of Zr, Hf or Pd, and no gap or binding energy was checked.", "properties": {"barrier for electrons": {"bar": "missed, with only five measured junctions and four independent changes, where it asks for six of each (their error in a change was 0.13 eV, against 0.29 for predicting none)", "least_change_taken_as_resolved": "0.3 eV"}}, "failed": {"barrier for holes": "an error in a change of 1.12 eV, against a bar of 0.35 and 1.07 for predicting no change, mostly through three doubtful measurements among nine"}}, "warnings": ["The telluride alloy is in its prismatic form. Grown crystals with over about 8% of W are distorted semimetals instead (Rhodes et al., arXiv:1610.02480)."], "first": {"name": "MoTeSe", "formula": "MoTeSe", "structure_type": "trigonal prisms, like MoS₂", "edges_against_the_facing_vacuum_eV": {"r2SCAN": {"valence": -5.721, "conduction": -4.343}, "HSE06": {"valence": -5.924, "conduction": -4.208}, "HSE06_with_spin_orbit_shift": {"valence": -5.808, "conduction": -4.215}}, "edges_in_this_cell's_zone": ["K", "K"], "gap_eV": 1.592, "least_direct_gap_eV": 1.592, "vacuum_rise_from_far_to_facing_side_eV": 0.82, "before_relaxing": {"symbols": ["Se", "Mo", "Te"], "cell": [[3.3536, 0.0, 0.0], [-1.6768, 2.904303, 0.0], [0.0, 0.0, 17.613473]], "positions": [[-0.0, 1.936202, 7.0], [0.0, 0.0, 8.674731], [-0.0, 1.936202, 10.613473]]}, "relaxed": {"symbols": ["Se", "Mo", "Te"], "cell": [[3.423682, 0.0, 0.0], [-1.711841, 2.964995, 0.0], [0.0, 0.0, 17.458476]], "positions": [[-0.0, 1.976664, 7.0], [-0.0, 0.0, 8.606471], [-0.0, 1.976664, 10.458476]]}}, "second": {"name": "Mo0.75W0.25Te2", "formula": "Mo3WTe8", "structure_type": "trigonal prisms, with the metals ordered in a 2×2 cell", "edges_against_the_facing_vacuum_eV": {"r2SCAN": {"valence": -4.986, "conduction": -3.826}, "HSE06": {"valence": -5.167, "conduction": -3.675}, "HSE06_with_spin_orbit_shift": {"valence": -5.002, "conduction": -3.675}}, "edges_in_this_cell's_zone": ["K", "K"], "gap_eV": 1.328, "least_direct_gap_eV": 1.328, "vacuum_rise_from_far_to_facing_side_eV": 0.0, "before_relaxing": {"symbols": ["Te", "Mo", "Te", "Te", "Mo", "Te", "Te", "Mo", "Te", "Te", "W", "Te"], "cell": [[7.1788, 0.0, 0.0], [-3.5894, 6.217023, 0.0], [0.0, 0.0, 17.58497]], "positions": [[0.0, 2.072341, 7.0], [0.0, 0.0, 8.792485], [0.0, 2.072341, 10.58497], [-1.7947, 5.180853, 7.0], [-1.7947, 3.108512, 8.792485], [-1.7947, 5.180853, 10.58497], [3.5894, 2.072341, 7.0], [3.5894, 0.0, 8.792485], [3.5894, 2.072341, 10.58497], [1.7947, 5.180853, 7.0], [1.7947, 3.108512, 8.792485], [1.7947, 5.180853, 10.58497]]}, "relaxed": {"symbols": ["Te", "Mo", "Te", "Te", "Mo", "Te", "Te", "Mo", "Te", "Te", "W", "Te"], "cell": [[7.085791, 0.0, 0.0], [-3.542896, 6.136475, 0.0], [0.0, 0.0, 17.594649]], "positions": [[-0.000804, 2.045028, 7.001864], [-3.540286, 6.134969, 8.797324], [-0.000804, 2.045028, 10.592785], [-1.771448, 5.113729, 7.0], [-1.771448, 3.071251, 8.797324], [-1.771448, 5.113729, 10.594649], [3.543699, 2.045028, 7.001864], [-0.00261, 6.134969, 8.797324], [3.543699, 2.045028, 10.592785], [1.771448, 5.114657, 7.001864], [1.771448, 3.068238, 8.797324], [1.771448, 5.114657, 10.592785]]}}, "alignment": "type II, with electrons in MoTeSe and holes in Mo₀.₇₅W₀.₂₅Te₂, 0.90 eV apart", "barriers_from_first_into_second_eV": {"electron": 0.429, "hole": -0.694}, "stack": {"principal_strains": [[-0.0029, -0.0029], [0.0029, 0.0029]], "spacing_A": 3.679, "rigid_binding_meV_per_A2": 17.46, "rise_of_second_sheet_by_the_dipole_eV": -0.112, "before_relaxing": {"symbols": ["Se", "Mo", "Te", "Se", "Mo", "Te", "Se", "Mo", "Te", "Se", "Mo", "Te", "Se", "Mo", "Te", "Se", "Mo", "Te", "Se", "Mo", "Te", "Se", "Mo", "Te", "Se", "Mo", "Te", "Se", "Mo", "Te", "Se", "Mo", "Te", "Se", "Mo", "Te", "Se", "Mo", "Te", "Te", "Mo", "Te", "Te", "Mo", "Te", "Te", "Mo", "Te", "Te", "W", "Te", "Te", "Mo", "Te", "Te", "Mo", "Te", "Te", "Mo", "Te", "Te", "W", "Te", "Te", "Mo", "Te", "Te", "Mo", "Te", "Te", "Mo", "Te", "Te", "W", "Te"], "cell": [[12.308656, 0.0, 0.0], [-6.154327, 10.659609, 0.0], [0.0, 0.0, 24.482125]], "positions": [[-1.420228, 8.473022, 10.458476], [-2.840458, 9.839639, 8.852005], [-1.420228, 8.473022, 7.0], [1.893641, 7.653052, 10.458476], [0.473411, 9.01967, 8.852005], [1.893641, 7.653052, 7.0], [5.207509, 6.833083, 10.458476], [3.78728, 8.1997, 8.852005], [5.207509, 6.833083, 7.0], [8.521378, 6.013113, 10.458476], [7.101148, 7.37973, 8.852005], [8.521378, 6.013113, 7.0], [-0.473409, 5.193143, 10.458476], [-1.893639, 6.55976, 8.852005], [-0.473409, 5.193143, 7.0], [2.84046, 4.373173, 10.458476], [1.42023, 5.73979, 8.852005], [2.84046, 4.373173, 7.0], [6.154329, 3.553203, 10.458476], [4.734099, 4.91982, 8.852005], [6.154329, 3.553203, 7.0], [9.468198, 2.733233, 10.458476], [8.047968, 4.09985, 8.852005], [9.468198, 2.733233, 7.0], [0.47341, 1.913263, 10.458476], [-0.946819, 3.27988, 8.852005], [0.47341, 1.913263, 7.0], [3.787279, 1.093293, 10.458476], [2.367049, 2.45991, 8.852005], [3.787279, 1.093293, 7.0], [7.101148, 0.273323, 10.458476], [5.680918, 1.63994, 8.852005], [7.101148, 0.273323, 7.0], [4.26069, 10.112962, 10.458476], [8.994787, 0.81997, 8.852005], [4.26069, 10.112962, 7.0], [-4.734097, 9.292992, 10.458476], [0.0, 0.0, 8.852005], [-4.734097, 9.292992, 7.0], [5.439538, 1.946601, 17.480261], [0.308489, 7.279023, 15.684801], [5.439538, 1.946601, 13.88934], [-0.715721, 9.053008, 17.482125], [0.30849, 10.826992, 15.684801], [-0.715721, 9.053008, 13.887476], [2.360977, 3.724009, 17.480261], [-2.764142, 9.053007, 15.684801], [2.360977, 3.724009, 13.88934], [-3.79335, 10.828804, 17.480261], [3.387164, 1.946601, 15.684801], [-3.79335, 10.828804, 13.88934], [-0.71479, 5.499804, 17.480261], [0.308488, 0.172617, 15.684801], [-0.71479, 5.499804, 13.88934], [-0.715721, 1.946602, 17.482125], [0.308489, 3.720586, 15.684801], [-0.715721, 1.946602, 13.887476], [-3.79335, 7.277212, 17.480261], [9.544514, 1.946601, 15.684801], [-3.79335, 7.277212, 13.88934], [8.515305, 3.722398, 17.480261], [-2.767164, 5.499805, 15.684801], [8.515305, 3.722398, 13.88934], [5.439538, 9.053008, 17.480261], [6.462817, 3.72582, 15.684801], [5.439538, 9.053008, 13.88934], [5.438607, 5.499805, 17.482125], [6.462818, 7.273789, 15.684801], [5.438607, 5.499805, 13.887476], [8.515305, 0.170806, 17.480261], [3.390186, 5.499804, 15.684801], [8.515305, 0.170806, 13.88934], [2.360977, 7.275601, 17.480261], [3.387164, 9.053008, 15.684801], [2.360977, 7.275601, 13.88934]]}, "relaxed": {"symbols": ["Se", "Mo", "Te", "Se", "Mo", "Te", "Se", "Mo", "Te", "Se", "Mo", "Te", "Se", "Mo", "Te", "Se", "Mo", "Te", "Se", "Mo", "Te", "Se", "Mo", "Te", "Se", "Mo", "Te", "Se", "Mo", "Te", "Se", "Mo", "Te", "Se", "Mo", "Te", "Se", "Mo", "Te", "Te", "Mo", "Te", "Te", "Mo", "Te", "Te", "Mo", "Te", "Te", "W", "Te", "Te", "Mo", "Te", "Te", "Mo", "Te", "Te", "Mo", "Te", "Te", "W", "Te", "Te", "Mo", "Te", "Te", "Mo", "Te", "Te", "Mo", "Te", "Te", "W", "Te"], "cell": [[12.308656, 0.0, 0.0], [-6.154327, 10.659609, 0.0], [0.0, 0.0, 24.733034]], "positions": [[-1.423041, 8.470703, 10.463838], [-2.841318, 9.840074, 8.856532], [-1.420126, 8.472973, 7.000313], [1.890268, 7.655717, 10.460635], [0.471693, 9.020297, 8.854836], [1.893591, 7.65299, 7.000131], [5.206813, 6.83478, 10.467299], [3.787252, 8.200373, 8.855846], [5.207567, 6.833253, 7.000691], [8.521401, 6.008852, 10.467057], [7.101688, 7.379783, 8.856934], [8.52137, 6.013112, 7.000435], [-0.471716, 5.190723, 10.458739], [-1.894051, 6.558911, 8.854776], [-0.47328, 5.193279, 7.0], [2.843981, 4.376308, 10.462626], [1.420761, 5.740222, 8.853856], [2.840595, 4.373189, 7.000136], [6.155558, 3.553594, 10.46962], [4.735603, 4.920997, 8.85542], [6.154379, 3.553267, 7.000332], [9.46906, 2.731087, 10.468124], [8.048619, 4.098813, 8.855754], [9.468432, 2.733206, 7.000627], [0.476899, 1.913871, 10.465484], [-0.946241, 3.278359, 8.854944], [0.473338, 1.913292, 7.000335], [3.788889, 1.094529, 10.469169], [2.367826, 2.460556, 8.855661], [3.787146, 1.093209, 7.000745], [7.098117, 0.274577, 10.468884], [5.680544, 1.640614, 8.855925], [7.101141, 0.273424, 7.000431], [4.258668, 10.114233, 10.468259], [8.994123, 0.819247, 8.856159], [4.260789, 10.112828, 7.000508], [-4.733943, 9.292126, 10.468747], [8.8e-05, -0.000342, 8.857274], [-4.734, 9.293062, 7.000593], [5.439577, 1.946585, 17.730709], [0.308835, 7.280239, 15.940673], [5.440705, 1.946203, 14.141662], [-0.715795, 9.053029, 17.733034], [6.463762, 0.16759, 15.939828], [-0.711602, 9.056336, 14.145431], [2.360798, 3.724097, 17.730796], [-2.763264, 9.053504, 15.938763], [2.358996, 3.720482, 14.14856], [2.360856, 0.16898, 17.730667], [3.387794, 1.945348, 15.9386], [2.360931, 0.169827, 14.143322], [-0.714836, 5.499793, 17.731031], [0.308082, 0.172993, 15.937963], [-0.71706, 5.502087, 14.152558], [-0.71575, 1.946527, 17.732958], [0.307344, 3.719562, 15.940179], [-0.7199, 1.947286, 14.143138], [-3.793702, 7.277499, 17.730785], [9.544566, 1.947395, 15.93943], [-3.793044, 7.279752, 14.144819], [8.515028, 3.722243, 17.730882], [-2.770256, 5.500092, 15.939886], [8.512607, 3.723828, 14.143243], [5.439651, 9.053089, 17.730511], [6.462094, 3.725794, 15.939709], [5.440543, 9.05151, 14.143202], [5.438545, 5.49988, 17.732946], [6.462223, 7.273156, 15.93837], [5.439042, 5.496041, 14.141951], [8.515321, 0.170831, 17.730845], [3.391139, 5.498454, 15.940154], [8.516763, 0.171689, 14.143542], [2.360815, 7.275484, 17.730981], [3.388261, 9.053307, 15.938613], [2.363961, 7.27291, 14.150575]]}}, "run_times": ["r²SCAN+rVV10 relaxation of a free sheet in VASP, on 9×9 k-points (3 atoms): 276 s on 16 vCPUs (Intel Xeon).", "r²SCAN and HSE06 bands of a free sheet in VASP, on 18×18 k-points (3 atoms): 312 s on 16 vCPUs (Intel Xeon).", "r²SCAN bands of a free sheet with spin–orbit coupling in VASP, on 36×36 k-points (3 atoms): 416 s on 16 vCPUs (Intel Xeon).", "r²SCAN+rVV10 relaxation of a free sheet in VASP, on 5×5 k-points (12 atoms): 1,678 s on 16 vCPUs (AMD EPYC).", "r²SCAN and HSE06 bands of a free sheet in VASP, on 6×6 k-points (12 atoms): 240 s on 60 vCPUs (AMD EPYC).", "r²SCAN bands of a free sheet with spin–orbit coupling in VASP, on 6×6 k-points (12 atoms): 184 s on 60 vCPUs (Intel Xeon).", "r²SCAN+rVV10 search for the stack's spacing in VASP, on 2×2 k-points (75 atoms): 1,657 s on 60 vCPUs (AMD EPYC).", "r²SCAN+rVV10 relaxation of the stack in VASP, on 2×2 k-points (75 atoms): 1,134 s on 60 vCPUs (AMD EPYC).", "r²SCAN+rVV10 energy and dipole of the stack in VASP, on 2×2 k-points (75 atoms): 779 s on 60 vCPUs (AMD EPYC).", "r²SCAN+rVV10 energy and dipole of the stack's lower sheet in VASP, on 2×2 k-points (39 atoms): 480 s on 60 vCPUs (AMD EPYC).", "r²SCAN+rVV10 energy and dipole of the stack's upper sheet in VASP, on 2×2 k-points (36 atoms): 3,523 s on 60 vCPUs (AMD EPYC)."]}